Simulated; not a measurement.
{"formula": "C28H24N2S2", "space_group": "P-1", "property": "effective masses", "method": {"name": "r²SCAN+rVV10 without spin–orbit coupling or phonons, as the bare bands' conductivity masses, averaged over each edge's carriers at 300 K", "program": "The DFT code and BoltzTraP2 26.3.1"}, "notes": ["A carrier's mass is the harmonic mean over directions.", "The distance to the next band is the least at one k-point, among the states within 0.1 eV of the edge.", "A density-of-states mass gives the effective density of states at 300 K, and can lie under the conductivity mass where a band isn't parabolic.", "Values are capped at 50 mₑ. A heavier mass is only rough, and the interpolation's noise can make it far too light.", "Coordinates of k are in the reciprocal axes of the conventional cell.", "The remaining notes are on the crystal's structure and ground state.", "In a crystal of molecules, the gap in r²SCAN+rVV10 was typically 35 to 45% narrower than by G₀W₀ in our tests."], "values": {"electron_mass_mₑ": 4.3, "electron_masses_by_direction_mₑ": {"at 2° from a": 1.5, "at 10° from [111]": 30, "at 27° from [01−1]": "over 50"}, "electron_density_of_states_mass_mₑ": 6.8, "effective_density_of_conduction_states_at_300_K_per_cm3": 4.4e+20, "conduction_bottom_at": "zone-boundary point k = (0, 0, 0.5)", "distance_to_the_next_conduction_band_eV": 1.01, "hole_mass_mₑ": 4.5, "hole_masses_by_direction_mₑ": {"at 10° from [1−10]": 2.7, "at 9° from [11−1]": 5.3, "at 16° from [111]": 9.7}, "hole_density_of_states_mass_mₑ": 3.4, "effective_density_of_valence_states_at_300_K_per_cm3": 1.6e+20, "valence_top_at": "zone-boundary point k = (0.5, 0, −0.5)", "distance_to_the_next_valence_band_eV": 0.3}, "structure": {"cell": {"a": 7.12, "b": 7.722, "c": 11.433, "alpha": 90.65, "beta": 95.45, "gamma": 117.97}, "sites": [["C", "2i", 0.0329, 0.3134, 0.2918], ["C", "2i", 0.0184, 0.857, 0.6501], ["C", "2i", 0.0645, 0.5708, 0.6867], ["C", "2i", 0.1671, 0.9151, 0.5684], ["C", "2i", 0.2162, 0.8885, -0.0061], ["C", "2i", 0.2116, 0.6259, 0.6019], ["C", "2i", 0.2304, 0.705, 0.1712], ["C", "2i", 0.2457, 0.0599, 0.9421], ["C", "2i", 0.2593, 0.7982, 0.5439], ["C", "2i", 0.2771, 0.8924, 0.1137], ["C", "2i", 0.3104, 0.5066, 0.5735], ["C", "2i", 0.3376, 0.2369, 0.0094], ["C", "2i", 0.3713, 0.0707, 0.1808], ["C", "2i", 0.4034, 0.2426, 0.1287], ["H", "2i", 0.0576, 0.0544, 0.3304], ["H", "2i", 0.1467, 0.3532, 0.2278], ["H", "2i", 0.1467, 0.7506, 0.9409], ["H", "2i", 0.2104, 0.0499, 0.5243], ["H", "2i", 0.1961, 0.0554, 0.8491], ["H", "2i", 0.2112, 0.5908, 0.1067], ["H", "2i", 0.2479, 0.359, 0.6053], ["H", "2i", 0.3536, 0.7247, 0.2427], ["H", "2i", 0.3703, 0.8362, 0.4783], ["H", "2i", 0.3554, 0.3688, 0.9685], ["H", "2i", 0.4209, 0.0745, 0.274], ["H", "2i", 0.4798, 0.381, 0.1814], ["N", "2i", 0.4676, 0.5694, 0.5102], ["S", "2i", 0.0205, 0.3644, 0.7665]], "relaxed_in": "r²SCAN+rVV10", "starting_structure": "a measured one from the Crystallography Open Database"}, "ground_state": {"method": "r²SCAN+rVV10", "program": "dft", "energy_above_hull_meV_per_atom": 201, "magnetic_order": "none"}, "notes_on_the_results": {"notes": ["Electrons, whose edge lies at the zone-boundary point k = (0, 0, 0.5): 1.52 mₑ at 2° from a, 30.2 at 10° from [111] and 160 at 27° from [01−1], with a harmonic mean of 4.31. Their density-of-states mass, with all bands and valleys, is 6.79 mₑ. At the edge's own wavevector, the next band lies 1.08 eV higher. Among the states within 0.1 eV of the edge, that vertical distance falls to about 1.01 eV.", "The remaining notes are on the crystal's structure and ground state.", "Its volume ends 7% smaller than in the measured structure from which it began. The calculation leaves out thermal and zero-point expansion."], "on_the_method": {"known_error": "We have no test on crystals of molecules or on bands as narrow as its electrons' and holes', whose masses depend strongly on the functional, and whose real carriers often hop as small polarons."}}, "run_times": {"this_property": ["r²SCAN+rVV10 single point with band energies, 5 runs (56 atoms, 18 k-points): from 16 s (bands at 56 k-points) to 56 s (bands at 320 k-points) on 16 vCPUs, summing to 3.2 min.", "BoltzTraP2, band interpolation and Boltzmann transport (56 atoms, 3 bands, 414 irreducible k-points): 3 s on 4 vCPUs (AMD EPYC).", "Together these used 52 vCPU-minutes."]}}